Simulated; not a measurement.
{"formula": "RbGaCr2O8", "space_group": "C2/m", "property": "lattice thermal conductivity", "of": {"temperature_K": 300}, "method": {"name": "the phonons' Boltzmann equation with three-phonon, four-phonon and isotope scattering, and wave-like tunnelling between branches, on forces from r²SCAN", "program": "The DFT code, and phono3py 4.13, with our own scripts for the force constants, the four-phonon rates and the isotopes' scattering", "known_error": "In our test of r²SCAN near 300 K on 44 crystals that are bonded in three dimensions, it lay typically 13% above single crystals' measured values and 50% above polycrystals', and one in ten was off by a factor of 2. Our first tests had four-phonon rates from the quartic constants alone. With this record's method, on r²SCAN's or r²SCAN+rVV10's forces from the DFT code, 68 crystals' conductivities near 300 K lay a median of 12% above their measured values, and missed them by a factor of 1.3 on average. Most of those have no molecular ion."}, "notes": ["The crystal is taken as perfectly ordered, and any mixing of its elements on one kind of site, as in a solid solution, would usually lower the conductivity, and greatly if their masses differ widely.", "The conductivity is a mean over directions, for the perfect lattice as it is at 0 K, whether or not that survives to this temperature.", "The force constants were fitted to the forces in 118 randomly displaced supercells, with Born charges found by perturbation theory with r²SCAN.", "The strongest bonds set the cubic forces' share, which says little of a loosely held atom.", "The carriers' medians are weighted by the heat that each mode carries, and that of the free path needn't be the product of the other two. These medians follow whichever modes still carry the heat, so more scattering can raise them.", "The carriers' speed along a direction is only its part that way, and the figures that name no direction are of the mean.", "Branches are counted from the lowest at each wavevector.", "The phonons' mesh has 630 wavevectors, and a listed mode's share of the heat is that of all its equivalent wavevectors together. The modes nearest Γ also stand for the longer waves that the mesh misses, so their shares, and those of the lowest frequencies, depend on the mesh.", "Tunnelling between branches is in the conductivity, and is left out of the shares of the heat and of the medians.", "An element's sites are numbered in the order in which the structure lists them.", "Wavevectors q are in the reciprocal axes of the conventional cell.", "The remaining notes are on the crystal's structure and ground state.", "In a chromate or an alkali metal's vanadate, the gap in r²SCAN can be too wide, as four were by 15 to 23% in our tests."], "values": {"conductivity_W_per_m_K": 1.4, "conductivity_by_axis_W_per_m_K": {"a": 1.3, "b": 2.3, "c": 0.71}, "isotopically_pure_conductivity_W_per_m_K": 1.4, "conductivity_in_100_nm_grains_W_per_m_K": 1.3, "conductivity_by_axis_within_one_100_nm_grain_W_per_m_K": {"a": 1.2, "b": 2.1, "c": 0.62}, "frequency_below_which_heat_is_carried_in_100_nm_grains_cm-1": {"50%": 85, "90%": 348}, "percent_of_heat_by_the_lowest_three_branches_in_100_nm_grains": 41, "lattice_thermal_diffusivity_mm2_per_s": 0.73, "isochoric_heat_capacity_MJ_per_m3_K": 1.94, "heat_carriers": {"median_free_path_nm": 2.8, "median_speed_km_per_s": 2.0, "median_lifetime_ps": 1.7, "percent_of_heat_capacity_that_carries_half_the_heat": 4.6}, "heat_carriers_along_the_best_direction": {"median_speed_km_per_s": 1.8, "median_lifetime_ps": 1.4, "percent_of_heat_capacity_that_carries_half_the_heat": 3.3}, "heat_carriers_along_the_worst_direction": {"median_speed_km_per_s": 1.4, "median_lifetime_ps": 4.8, "percent_of_heat_capacity_that_carries_half_the_heat": 0.38}, "frequency_below_which_heat_is_carried_cm-1": {"50%": 73, "90%": 337}, "percent_of_heat_by_frequency_cm-1": {"0 to 50": 40, "50 to 100": 19, "100 to 150": 9, "150 to 200": 12, "200 to 250": 6, "250 to 300": 4, "300 to 350": 2, "350 to 400": 3, "400 to 450": 1, "over 450": 4}, "percent_of_heat_by_branch": {"1": 10, "2": 18, "3": 18, "4": 6, "5": 5, "6": 3, "7 to 36": 40}, "modes_that_carry_the_most_heat": [{"branch": 3, "at": "q = (0, 1/9, 0)", "equivalent_wavevectors": 2, "frequency_cm-1": 41, "speed_km_per_s": 5.4, "lifetime_ps": 10, "percent_of_heat": 3.3}, {"branch": 3, "at": "q = (0, 1/9, 1/7)", "equivalent_wavevectors": 4, "frequency_cm-1": 45, "speed_km_per_s": 4.8, "lifetime_ps": 5.5, "percent_of_heat": 2.4}, {"branch": 3, "at": "q = (1/5, 1/9, 0)", "equivalent_wavevectors": 4, "frequency_cm-1": 47, "speed_km_per_s": 4.2, "lifetime_ps": 5.5, "percent_of_heat": 2.0}, {"branch": 3, "at": "q = (0, 0, 1/7)", "equivalent_wavevectors": 2, "frequency_cm-1": 22, "speed_km_per_s": 3.6, "lifetime_ps": 16, "percent_of_heat": 1.9}, {"branch": 2, "at": "q = (0, 1/9, 0)", "equivalent_wavevectors": 2, "frequency_cm-1": 16, "speed_km_per_s": 2.5, "lifetime_ps": 26, "percent_of_heat": 1.9}, {"branch": 2, "at": "q = (1/5, 0, 0)", "equivalent_wavevectors": 2, "frequency_cm-1": 20, "speed_km_per_s": 2.4, "lifetime_ps": 21, "percent_of_heat": 1.7}, {"branch": 2, "at": "q = (1/5, 0, −1/7)", "equivalent_wavevectors": 2, "frequency_cm-1": 20, "speed_km_per_s": 2.2, "lifetime_ps": 28, "percent_of_heat": 1.5}, {"branch": 3, "at": "q = (1/5, 0, 0)", "equivalent_wavevectors": 2, "frequency_cm-1": 29, "speed_km_per_s": 3.4, "lifetime_ps": 8.2, "percent_of_heat": 1.2}], "heat_capacity_weighted_anharmonic_linewidth_percent_of_frequency": 3.6, "cubic_forces_at_classical_thermal_displacements_percent_of_harmonic": 14, "four_phonon_percent_of_heat_carrying_phonons_scattering": 11, "tunnelling_percent_of_conductivity": 18}, "structure": {"cell": {"a": 8.59, "b": 5.442, "c": 8.035, "beta": 95.94}, "sites": [["Rb", "2a", 0, 0, 0], ["Ga", "2c", 0, 0, 0.5], ["Cr", "4i", 0.3771, 0, 0.695], ["O", "4i", 0.2278, 0, 0.5518], ["O", "4i", 0.3231, 0, 0.8794], ["O", "8j", 0.0159, 0.2491, 0.327]], "relaxed_in": "r²SCAN", "starting_structure": "a calculated one from the Materials Cloud three-dimensional crystals database, as copied in the data set Massive Atomic Diversity"}, "ground_state": {"method": "r²SCAN", "program": "dft", "energy_above_hull_meV_per_atom": 0, "magnetic_order": "none"}, "notes_on_the_results": {"notes": ["The isotopes' scattering is by Tamura's formula, with each atom's density of modes from our own sum over 27,777 wavevectors, in place of phono3py's widths.", "The four-phonon rates are our own sum of the golden rule. Beside the quartic constants, their amplitude has the cubic ones in second order, which cancel much of the quartic term where stiff bonds swing.", "Resonances, which the three-phonon rates already count, are subtracted from the four-phonon ones, and a rate that then falls below zero is set to zero.", "The conductivity would be 12% higher without four-phonon scattering, and 2% lower in the relaxation-time approximation.", "Our own correction for the longest sound waves, which phono3py's mesh samples poorly, gives 8% of the conductivity.", "The grains' walls are taken to scatter every phonon. The conductivity in grains includes 0.26 W/(m K) of tunnelling, which was calculated again with the walls' scattering added to the modes' widths. The values by axis within one grain include tunnelling.", "Tunnelling isn't calculated again for the mean values without four-phonon scattering and with one isotope of each element, but is held at 0.26 W/(m K).", "By the fitted force constants, the lowest optical mode at Γ is 54 cm⁻¹, moving the atoms mostly along a, with 76% of its kinetic energy on Rb; and the lowest mode of the waves that double the cell, at q = (0, 0, 1/2), is 31 cm⁻¹, moving the atoms mostly along a, with 41% of its kinetic energy on O (21% on O3 and 12% on O1), 34% on Cr and 26% on Ga. Under 40 cm⁻¹ the fit can be off by tens of cm⁻¹, and can hide a weak instability. A mode can be low because its atoms are heavy, so these shares needn't show which atom is held most loosely.", "A separate calculation of its harmonic spectrum, by frozen waves, found no imaginary mode at its own wavevectors."]}, "run_times": {"this_property": ["Drawing of randomly displaced supercells: 2 s on 4 vCPUs (AMD EPYC).", "r²SCAN single point, 62 runs: from 13 s (36 atoms, 6 k-points) to 25 s (60 atoms, 4 k-points) on 4 vCPUs (AMD EPYC), summing to 20 min.", "r²SCAN single point, 60 runs: from 7 s (48 atoms, 2×2×2 k-mesh) to 13 s (60 atoms, 2×2×2 k-mesh) on 16 vCPUs, summing to 9.8 min.", "r²SCAN DFPT permittivity and Born charges with their ground state (12 atoms, 96 k-points, further k-points of its own for the field's response): 14 s on 16 vCPUs (AMD EPYC).", "phono3py and our own script, phonon Boltzmann transport with three-phonon scattering and randomly sampled four-phonon processes, after a fit of force constants to given forces (12 atoms, 630 three-phonon q-points): 13 min on 16 vCPUs (AMD EPYC).", "Together these used 7.4 vCPU-hours."]}}